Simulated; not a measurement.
{"formula": "Li2BaTcCl8", "space_group": "P-1", "property": "band gap", "method": {"name": "HSE06, without phonons or spin–orbit coupling", "program": "dft", "known_error": "In our one test on a magnet of a 4d or 5d metal HSE06's gap was about 2 eV wider than the measured one, and in 44 magnetic insulators of 3d metals it missed by 0.7 eV on average."}, "notes": ["Whether the gap is direct is judged in the zone of the magnetic cell, which is twice as large as the crystal's primitive cell and folds its bands.", "Excitations within a partly filled d shell can absorb light far below this gap.", "The remaining notes are on the crystal's structure and ground state.", "r²SCAN+rVV10 can choose the wrong magnetic order, or give one to a crystal that really has none."], "structure": {"cell": {"a": 5.962, "b": 6.527, "c": 8.636, "alpha": 116.74, "beta": 92.83, "gamma": 95.13}, "sites": [["Li", "2i", 0.4822, 0.6735, 0.1942], ["Ba", "1a", 0, 0, 0], ["Tc", "1b", 0, 0, 0.5], ["Cl", "2i", 0.073, 0.7105, 0.2191], ["Cl", "2i", 0.1702, 0.8013, 0.6336], ["Cl", "2i", 0.3414, 0.2225, 0.5232], ["Cl", "2i", 0.4766, 0.2746, 0.0538]], "relaxed_in": "r²SCAN+rVV10", "starting_structure": "a calculated one from the Alexandria database"}, "values": {"band_gap_eV": 2.99, "gap_type": "indirect", "least_direct_gap_eV": 3.02}, "ground_state": {"method": "r²SCAN+rVV10", "program": "dft", "energy_above_hull_meV_per_atom": 72, "band_gap_eV": 1.88, "magnetic_order": "antiferromagnetic"}, "run_times": {"this_property": ["HSE06 single point with band energies (24 atoms, 18 k-points, bands at 6 k-points, spin-polarised): 42 s on 32 vCPUs (Intel Xeon)."]}}